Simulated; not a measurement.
{"formula": "La2IrO5", "space_group": "I4/m", "property": "infrared spectrum", "method": {"name": "r²SCAN, from the harmonic vibrations at Γ and the Born charges, with those charges from Berry phases, and with the electronic permittivity in PBEsol+U (U = 2.5 eV on Ir)", "program": "dft", "known_error": "In our tests of r²SCAN on 200 measured infrared and Raman lines of 41 crystals, half of the frequencies were within 1.6% and nine in ten within 7%, soft ones worst, but no intensity was compared with a measurement; none of those tests was on a magnet."}, "notes": ["By symmetry, the optical modes are 6Ag + 6Bg + 6Eg, seen in Raman spectra alone; 5Au + 6Eu, seen in infrared spectra alone; and 4Bu, seen in neither.", "Only a few kinds of bond are examined in naming a mode's motion, so it may also stretch others.", "The magnetic order has less symmetry than the atoms, and the modes are averaged over its domains, so any splitting that it causes is left out.", "The lines are at their harmonic, transverse frequencies. Stability away from Γ wasn't calculated. Intensities are areas, averaged over directions and for a mole of the formula as it's written. A relative one has the largest as 100, and is null where symmetry forbids the line. Brackets give the direction of the field that is absorbed. Only the main shares of the kinetic energy are given.", "The values leave out spin–orbit coupling.", "The remaining notes are on the crystal's structure and ground state.", "The magnetic orders were compared without spin–orbit coupling, which is strong on Ir, and can change which is lowest.", "r²SCAN can choose the wrong magnetic order, or give one to a crystal that really has none."], "caution": "Some of these results are doubtful; see the notes after them.", "structure": {"cell": {"a": 9.074, "c": 5.841}, "sites": [["La", "8h", 0.1072, 0.3199, 0], ["Ir", "4e", 0, 0, 0.2658], ["O", "4d", 0, 0.5, 0.25], ["O", "16i", 0.0943, 0.8107, 0.2454]], "relaxed_in": "r²SCAN", "starting_structure": "a calculated one from the Open Quantum Materials Database"}, "values": {"infrared_active_lines": 11, "strongest_line_cm-1": 604, "its_intensity_km_per_mol": 2293, "total_intensity_km_per_mol": 8712, "highest_polar_longitudinal_frequency_cm-1": 678, "lines": [{"frequency_cm-1": 99, "symmetry": "Ag", "relative_intensity": null, "raman_active": true, "kinetic_energy": "La 70%, Ir 28%"}, {"frequency_cm-1": 102, "symmetry": "Au (∥ c)", "relative_intensity": 8, "raman_active": false, "kinetic_energy": "Ir 50%, La 42%"}, {"frequency_cm-1": 111, "symmetry": "Eg", "relative_intensity": null, "raman_active": true, "kinetic_energy": "La 53%, Ir 38%"}, {"frequency_cm-1": 113, "symmetry": "Eu (⊥ c)", "relative_intensity": 0, "raman_active": false, "kinetic_energy": "La 83%"}, {"frequency_cm-1": 128, "symmetry": "Ag", "relative_intensity": null, "raman_active": true, "kinetic_energy": "Ir 70%, La 29%", "motion": "shifts IrO₄ groups"}, {"frequency_cm-1": 133, "symmetry": "Bg", "relative_intensity": null, "raman_active": true, "kinetic_energy": "La 100%"}, {"frequency_cm-1": 142, "symmetry": "Eg", "relative_intensity": null, "raman_active": true, "kinetic_energy": "La 43%, Ir 38%, O 19%"}, {"frequency_cm-1": 154, "symmetry": "Bg", "relative_intensity": null, "raman_active": true, "kinetic_energy": "La 99%"}, {"frequency_cm-1": 154, "symmetry": "Eu (⊥ c)", "relative_intensity": 39, "raman_active": false, "kinetic_energy": "La 62%, Ir 28%"}, {"frequency_cm-1": 158, "symmetry": "Bu", "relative_intensity": null, "raman_active": false, "kinetic_energy": "La 98%"}, {"frequency_cm-1": 195, "symmetry": "Au (∥ c)", "relative_intensity": 1, "raman_active": false, "kinetic_energy": "O 99%", "motion": "turns IrO₄ groups"}, {"frequency_cm-1": 206, "symmetry": "Ag", "relative_intensity": null, "raman_active": true, "kinetic_energy": "La 91%"}, {"frequency_cm-1": 214, "symmetry": "Eg", "relative_intensity": null, "raman_active": true, "kinetic_energy": "O 96%", "motion": "turns IrO₄ groups"}, {"frequency_cm-1": 235, "symmetry": "Ag", "relative_intensity": null, "raman_active": true, "kinetic_energy": "O 92%", "motion": "turns IrO₄ groups"}, {"frequency_cm-1": 273, "symmetry": "Bu", "relative_intensity": null, "raman_active": false, "kinetic_energy": "O 98%", "motion": "bends IrO₄ groups"}, {"frequency_cm-1": 280, "symmetry": "Au (∥ c)", "relative_intensity": 28, "raman_active": false, "kinetic_energy": "O 95%", "motion": "stretches La–O"}, {"frequency_cm-1": 295, "symmetry": "Eg", "relative_intensity": null, "raman_active": true, "kinetic_energy": "O 91%", "motion": "stretches La–O"}, {"frequency_cm-1": 304, "symmetry": "Eu (⊥ c)", "relative_intensity": 69, "raman_active": false, "kinetic_energy": "O 90%", "motion": "bends IrO₄ groups"}, {"frequency_cm-1": 308, "symmetry": "Au (∥ c)", "relative_intensity": 24, "raman_active": false, "kinetic_energy": "O 84%", "motion": "bends IrO₄ groups"}, {"frequency_cm-1": 334, "symmetry": "Eu (⊥ c)", "relative_intensity": 7, "raman_active": false, "kinetic_energy": "O 99%", "motion": "turns IrO₄ groups"}, {"frequency_cm-1": 351, "symmetry": "Bg", "relative_intensity": null, "raman_active": true, "kinetic_energy": "O 100%", "motion": "bends IrO₄ groups"}, {"frequency_cm-1": 352, "symmetry": "Ag", "relative_intensity": null, "raman_active": true, "kinetic_energy": "O 98%", "motion": "bends IrO₄ groups"}, {"frequency_cm-1": 367, "symmetry": "Eg", "relative_intensity": null, "raman_active": true, "kinetic_energy": "O 95%", "motion": "bends IrO₄ groups"}, {"frequency_cm-1": 369, "symmetry": "Bu", "relative_intensity": null, "raman_active": false, "kinetic_energy": "O 100%", "motion": "bends IrO₄ groups"}, {"frequency_cm-1": 385, "symmetry": "Bg", "relative_intensity": null, "raman_active": true, "kinetic_energy": "O 100%", "motion": "bends IrO₄ groups"}, {"frequency_cm-1": 427, "symmetry": "Eu (⊥ c)", "relative_intensity": 60, "raman_active": false, "kinetic_energy": "O 94%", "motion": "stretches La–O"}, {"frequency_cm-1": 482, "symmetry": "Bg", "relative_intensity": null, "raman_active": true, "kinetic_energy": "O 100%", "motion": "stretches La–O"}, {"frequency_cm-1": 491, "symmetry": "Bu", "relative_intensity": null, "raman_active": false, "kinetic_energy": "O 100%", "motion": "stretches Ir–O antisymmetrically"}, {"frequency_cm-1": 577, "symmetry": "Au (∥ c)", "relative_intensity": 42, "raman_active": false, "kinetic_energy": "O 100%", "motion": "stretches Ir–O symmetrically"}, {"frequency_cm-1": 591, "symmetry": "Eg", "relative_intensity": null, "raman_active": true, "kinetic_energy": "O 90%", "motion": "stretches Ir–O antisymmetrically"}, {"frequency_cm-1": 604, "symmetry": "Eu (⊥ c)", "relative_intensity": 100, "raman_active": false, "kinetic_energy": "O 90%", "motion": "stretches Ir–O antisymmetrically"}, {"frequency_cm-1": 642, "symmetry": "Bg", "relative_intensity": null, "raman_active": true, "kinetic_energy": "O 100%", "motion": "stretches Ir–O antisymmetrically"}, {"frequency_cm-1": 736, "symmetry": "Ag", "relative_intensity": null, "raman_active": true, "kinetic_energy": "O 100%", "motion": "stretches Ir–O symmetrically"}]}, "ground_state": {"method": "r²SCAN", "program": "dft", "energy_above_hull_meV_per_atom": 28, "magnetic_order": "antiferromagnetic", "kind_of_order_is_decided_in_this_method": false}, "notes_on_the_results": {"notes": ["HSE06 gave no electronic permittivity. The response to a field didn't converge with the k-points of our usual mesh, and no finer one was run. So PBEsol stood in for HSE06, with a U of 2.5 eV on Ir. In our tests PBEsol+U's value was 8 to 34% above HSE06's in seven magnets, and 81% in one with a narrow gap, so it doesn't compare well with another crystal's in HSE06.", "The Born charges, as means over directions and each element's atoms, are 4.70 for La, 2.91 for Ir and −2.46 for O. A line's dipole needn't follow from the mean Born charges, since their principal values run from 3.70 to 5.86 for La, from −0.40 to 4.56 for Ir and from −4.16 to −1.11 for O.", "The remaining notes are on the crystal's structure and ground state.", "The magnetic order is undecided, since the states that were compared may fill their orbitals differently.", "A distortion to a lower symmetry strains the crystal by up to 1.3% and shifts atoms by up to 0.04 Å, which is averaged out in the structure that is given.", "The ground state's band edges weren't searched for again with spin–orbit coupling, so its gap with that may be too wide.", "Without a U, the gap in r²SCAN of a compound with moments on an open d shell can be several times too narrow."]}, "run_times": {"this_property": ["r²SCAN finite-difference Γ-point phonons with their ground state (32 atoms, 84 k-points, spin-polarised): 4.7 h on 16 vCPUs (AMD EPYC).", "r²SCAN single point with Berry-phase polarisation, 97 runs (32 atoms, 144 k-points, spin-polarised): 8.6 to 20 min each on 16 vCPUs (AMD EPYC), summing to 18 h.", "HSE06 single point (32 atoms, 18 k-points, spin-polarised): 4.0 min on 16 vCPUs (AMD EPYC).", "HSE06 DFPT permittivity and Born charges with their ground state (32 atoms, 18 k-points, spin-polarised): 1.7 h on 32 vCPUs (AMD EPYC).", "PBEsol+U single point, 5 runs (32 atoms, spin-polarised): from 22 s (24 k-points) to 58 s (84 k-points) on 16 vCPUs (AMD EPYC), summing to 2.7 min.", "PBEsol+U search for the lowest filling of the orbitals (32 atoms, 6 k-points, spin-polarised, light settings): 27 s on 4 vCPUs (AMD EPYC).", "PBEsol+U single point with band energies, 3 runs (32 atoms, 84 k-points, spin-polarised): from 1.8 min (bands at 30 k-points) to 4.6 min (bands at 191 k-points) on 16 vCPUs (AMD EPYC), summing to 9.1 min.", "PBEsol+U DFPT permittivity and Born charges with their ground state (32 atoms, 84 k-points, spin-polarised): 2.3 h on 32 vCPUs (Intel Xeon).", "Together these used 490 vCPU-hours."]}}